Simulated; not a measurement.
{"formula": "InGaBr4", "space_group": "P2/c", "property": "relaxed structure and formation energy", "method": {"name": "r²SCAN+rVV10", "program": "dft", "known_error": "On compounds with a large volume per atom in our tests, it missed measured formation enthalpies by 0.06 eV per atom and volumes by 1.7% on average. Its competing phases and elements may have used any of our builds. Put on one zero, their energies agreed within 0.13 meV per atom in nine of ten, but about one magnetic run in fifty ended in another state."}, "notes": ["A learned potential took the relaxation's first steps, and DFT finished it. No distortion of lower symmetry was looked for, except any that an order of spins or orbitals brings, so the crystal may be unstable against one.", "The hull is built from a list of measured and predicted phases of these elements, in the same method. Most of those were relaxed by a learned potential and then loosely by DFT, which in a few left the potential's cell as it was.", "A label such as In1 counts that element's sites, in the structure's order.", "The formation energy is relative to fcc In, α-Ga and solid Br₂.", "Our list of phases has no other structure of this formula, so none was compared.", "The gap of a halide in r²SCAN+rVV10 is typically 25 to 35% too narrow, by our tests."], "values": {"formation_energy_eV_per_atom": -0.9, "energy_above_hull_meV_per_atom": 0, "cohesive_energy_eV_per_atom": 2.83, "band_gap_eV": 2.95, "gap_is_direct": false, "least_direct_gap_eV": 3.04, "density_g_per_cm3": 4.21, "volume_Å3_per_atom": 33.15, "magnetic_order": "none", "dimensions_of_bonding": 3, "is_polar": false, "nearest_neighbours_Å": {"Ga–Br": 2.33, "In–Br": 3.21}, "neighbours": {"In1": "6 Br (2 at 3.21, 2 at 3.41 and 2 at 3.42 Å) [2 more Br at 3.95 Å]", "In2": "8 Br at 3.31 to 3.56 Å", "Ga": "4 Br (1 at 2.33, 2 at 2.34 and 1 at 2.35 Å) [GaBr₄ tetrahedron]", "Br1, Br2 and Br3": "1 Ga at 2.34 to 2.35 Å and 2 In at 3.21 to 3.56 Å", "Br4": "1 Ga at 2.33 Å and 1 In at 3.36 Å (Ga–Br–In 90°)"}, "lowest_mixture_of_other_formulas": [{"formula": "InGa2Br7", "space_group": "Pna2_1", "share_of_atoms": 0.417, "formation_energy_eV_per_atom": -0.911, "structure_is_by_analogy": true}, {"formula": "InGaBr3", "space_group": "P2_1/c", "share_of_atoms": 0.417, "formation_energy_eV_per_atom": -0.829, "structure_is_from": "OQMD"}, {"formula": "InBr3", "space_group": "C2/m", "share_of_atoms": 0.167, "formation_energy_eV_per_atom": -1.007, "structure_is_from": "the Materials Project"}], "energy_above_that_mixture_meV_per_atom": -7}, "structure": {"cell": {"a": 8.679, "b": 7.332, "c": 13.027, "beta": 106.3}, "sites": [["In", "2e", 0, 0.0888, 0.25], ["In", "2f", 0.5, 0.6211, 0.25], ["Ga", "4g", 0.2843, 0.2127, 0.047], ["Br", "4g", 0.1531, 0.4267, 0.1264], ["Br", "4g", 0.1993, 0.2622, 0.8612], ["Br", "4g", 0.21, 0.0798, 0.5858], ["Br", "4g", 0.4394, 0.2598, 0.3921]], "relaxed_in": "r²SCAN+rVV10", "before_relaxation": {"source": "a calculated one from the Materials Project", "space_group": "P2/c", "cell": {"a": 8.94, "b": 7.507, "c": 13.174, "beta": 105.86}, "sites": [["In", "2e", 0, 0.0822, 0.25], ["In", "2f", 0.5, 0.6089, 0.25], ["Ga", "4g", 0.2829, 0.2153, 0.047], ["Br", "4g", 0.158, 0.4259, 0.1272], ["Br", "4g", 0.1987, 0.2573, 0.8629], ["Br", "4g", 0.2142, 0.0701, 0.5894], ["Br", "4g", 0.449, 0.2658, 0.3959]]}}, "notes_on_the_results": {"notes": ["Through its 6 Br, In1 shares edges with 2 In and 2 Ga, and corners with 2 In (In–Br–In 120°) and 2 Ga. Through its 8 Br, In2 shares edges with 2 In and 2 Ga, and corners with 2 In and 4 Ga. Through its 4 Br, Ga shares edges with 2 In, and corners with 3 In.", "No moments survive from a start with parallel spins.", "The band gap is indirect, from Γ to a point near k = (0.26, 0, 0.01). At their nearest, the two edges' k-points lie 0.20 Å⁻¹ apart. The least direct gap lies at a point near k = (0.17, 0, 0). Here k is in the reciprocal axes of the conventional cell."]}, "run_times": {"relaxation_and_ground_state": ["r²SCAN+rVV10 single point (24 atoms, 12 k-points, spin-polarised): 10 s on 16 vCPUs (AMD EPYC).", "r²SCAN+rVV10 relaxation, 2 runs (24 atoms): 16 s (12 k-points, 8 steps) and 17 s (60 k-points, 2 steps) on 16 vCPUs (AMD EPYC).", "r²SCAN+rVV10 single point with band energies, 2 runs (24 atoms, 12 k-points): 15 s (bands at 17 k-points) and 23 s (bands at 59 k-points) on 16 vCPUs (AMD EPYC).", "Together these used 22 vCPU-minutes."]}}